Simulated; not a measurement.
{"material": "Ru(0001) on Mo₂N(101) (anti-anatase structure)", "family": "metal films on ceramics with which they would react", "design": {"metal": "Ru(0001)", "substrate": "Mo2N(101)"}, "interface": "Ru(0001) on Mo₂N(101) (anti-anatase structure)", "metal_structure": "hcp", "model": "A clean film on a clean face, at 0 K. It is strained to a common cell with at least six of its atoms to a layer, and never to a smaller one or a multiple of that, even where the two lattices match, so it usually meets the face at many different sites. The work of adhesion is the work to part them, or twice the metal's surface energy if that is less. The contact angle follows from it by the Young–Dupré equation.", "method": "r²SCAN+rVV10 with PAW at 450 eV, in the DFT code. The learned potential PET-MAD searched for the face's reconstruction and the film's placing, and DFT relaxed the lowest that it found, with the ceramic's lower half held and the film's outer layers rigid. There is no dipole correction. Each material's crystal and surface energy, and an insulator's band edges, were calculated once beforehand, and aren't among this design's timed runs.", "check_against_measurements": {"summary": "This method failed its check. On 45 pairs that would react, changes in the work of adhesion were 1.3 J/m² from those of liquid drops, mostly read at second hand, where 0.45 was allowed and predicting none gives 0.94. Under half of the large changes had the right sign. The drops' works were divided by 0.78, for temperature. A real drop lies on the products of its reaction, while this film lies on the unreacted crystal. The angle was not scored, and the height and any barrier are unchecked.", "properties": {}}, "work_of_adhesion_J_per_m2": 4.13, "work_to_part_J_per_m2": 4.13, "work_to_part_before_sides_relax_J_per_m2": 4.97, "work_to_part_by_PET_MAD_J_per_m2": 3.43, "given_back_as_sides_relax_J_per_m2": {"film": 0.53, "ceramic": 0.3}, "contact_angle_degrees": 74, "metal_surface_energy_J_per_m2": 3.24, "ceramic_surface_energy_mean_of_both_faces_J_per_m2": 2.63, "first_layer_above_highest_ceramic_atom_angstrom": 1.73, "first_layer_to_nearest_ceramic_atom": {"Ru–Mo": {"least_angstrom": 2.37, "mean_angstrom": 2.69, "film_atoms": 12, "film_atoms_near_the_least": 5, "near_means_within_angstrom": 0.35}, "Ru–N": {"least_angstrom": 1.97, "mean_angstrom": 2.53, "film_atoms": 12, "film_atoms_near_the_least": 6, "near_means_within_angstrom": 0.35}}, "in_the_top_angstrom_of_a_cell_of_the_bare_face": "1 N and 1 Mo", "area_angstrom2": 76.2, "film_principal_strains": [0.0505, -0.0391], "angle_as_laid_between_film_shortest_in_plane_bond_and_face_shortest_repeat_degrees": 0.0, "k_mesh": [3, 3, 1], "crystals": ["Mo₂N is indexed in I41/amd, with a = 4.248 Å, c = 7.903 Å, as DFT relaxed it. It started from the Crystallography Open Database's entry 1541975, which PET-MAD relaxed first."], "structure_relaxed_by_PET_MAD": {"cell_angstrom": [[-3.635, -7.678, 0.0], [8.11, -3.839, 0.0], [0.0, 0.0, 29.441]], "elements": ["Mo", "Mo", "Mo", "Mo", "N", "N", "N", "N", "N", "N", "N", "N", "Mo", "Mo", "Mo", "Mo", "Mo", "Mo", "Mo", "Mo", "Mo", "Mo", "Mo", "Mo", "Mo", "Mo", "Mo", "Mo", "N", "N", "N", "N", "N", "N", "N", "N", "Mo", "Mo", "Mo", "Mo", "Mo", "Mo", "Mo", "Mo", "Mo", "Mo", "Mo", "Mo", "Mo", "Mo", "Mo", "Mo", "N", "N", "N", "N", "N", "N", "N", "N", "Mo", "Mo", "Mo", "Mo", "Mo", "Mo", "Mo", "Mo", "Mo", "Mo", "Mo", "Mo", "Ru", "Ru", "Ru", "Ru", "Ru", "Ru", "Ru", "Ru", "Ru", "Ru", "Ru", "Ru", "Ru", "Ru", "Ru", "Ru", "Ru", "Ru", "Ru", "Ru", "Ru", "Ru", "Ru", "Ru", "Ru", "Ru", "Ru", "Ru", "Ru", "Ru", "Ru", "Ru", "Ru", "Ru", "Ru", "Ru", "Ru", "Ru", "Ru", "Ru", "Ru", "Ru", "Ru", "Ru", "Ru", "Ru", "Ru", "Ru"], "positions_angstrom": [[0.931, -7.499, 5.693], [2.749, -3.659, 5.693], [5.895, -7.499, 5.693], [7.712, -3.659, 5.693], [1.841, -5.582, 5.5], [3.659, -1.743, 5.5], [6.805, -5.582, 5.5], [4.987, -9.421, 5.5], [-0.752, -6.705, 6.407], [1.065, -2.866, 6.407], [4.211, -6.705, 6.407], [6.029, -2.866, 6.407], [0.201, -4.809, 6.519], [2.019, -0.969, 6.519], [5.165, -4.809, 6.519], [3.347, -8.648, 6.519], [-2.34, -5.95, 7.386], [-0.522, -2.111, 7.386], [2.624, -5.95, 7.386], [4.441, -2.111, 7.386], [0.314, -7.211, 8.244], [2.132, -3.372, 8.244], [5.278, -7.211, 8.244], [7.096, -3.372, 8.244], [-0.308, -4.564, 9.161], [1.509, -0.724, 9.161], [4.655, -4.564, 9.161], [2.838, -8.403, 9.161], [-1.33, -6.432, 9.241], [0.487, -2.593, 9.241], [3.633, -6.432, 9.241], [5.451, -2.593, 9.241], [1.153, -7.596, 10.17], [2.971, -3.756, 10.17], [6.117, -7.596, 10.17], [7.934, -3.756, 10.17], [1.974, -5.634, 10.222], [3.792, -1.795, 10.222], [6.938, -5.634, 10.222], [5.12, -9.474, 10.222], [-0.529, -6.796, 11.144], [1.278, -2.964, 11.186], [4.434, -6.772, 11.136], [6.223, -2.962, 11.19], [-0.955, -4.261, 12.001], [0.85, -0.422, 12.052], [3.994, -4.259, 12.036], [2.188, -8.089, 12.025], [1.371, -5.353, 12.901], [3.254, -1.535, 12.901], [6.365, -5.324, 12.892], [4.505, -9.186, 12.848], [0.513, -7.304, 12.924], [2.305, -3.462, 12.984], [5.47, -7.277, 12.878], [7.256, -3.426, 12.972], [-1.54, -5.613, 15.576], [0.788, -1.598, 15.768], [3.835, -5.491, 15.59], [2.281, -9.04, 15.79], [-1.17, -6.62, 13.839], [0.718, -2.723, 14.046], [3.836, -6.524, 13.862], [5.696, -2.633, 14.096], [1.404, -7.597, 14.777], [3.213, -3.835, 14.782], [-1.792, -3.804, 14.685], [-3.6, -7.703, 14.799], [0.443, -5.178, 15.455], [2.801, -1.372, 15.521], [5.776, -5.186, 15.492], [4.27, -9.007, 15.504], [1.469, -10.337, 17.059], [3.048, -12.424, 17.696], [-2.484, -8.346, 17.578], [-1.071, -10.684, 17.601], [0.301, -12.927, 17.555], [1.855, -15.044, 17.533], [-3.675, -10.71, 17.016], [-2.23, -13.146, 17.654], [-0.86, -15.414, 17.483], [4.208, -10.036, 17.706], [-4.946, -13.509, 17.553], [0.206, -7.958, 17.566], [0.224, -9.619, 19.604], [1.601, -11.834, 19.666], [4.265, -11.555, 19.792], [-2.455, -9.967, 19.656], [-1.004, -12.171, 19.734], [0.41, -14.433, 19.633], [3.07, -14.117, 19.66], [-3.659, -12.483, 19.66], [-2.212, -14.747, 19.724], [2.797, -9.299, 19.674], [1.848, -16.628, 19.674], [-1.213, -7.365, 19.658], [1.594, -10.278, 21.813], [3.016, -12.517, 21.813], [-2.461, -8.358, 21.813], [-1.039, -10.597, 21.813], [0.382, -12.837, 21.813], [1.804, -15.076, 21.813], [-3.672, -10.917, 21.813], [-2.251, -13.157, 21.813], [-0.829, -15.396, 21.813], [4.227, -9.958, 21.813], [-4.884, -13.477, 21.813], [0.172, -8.038, 21.813], [0.242, -9.638, 23.941], [1.664, -11.877, 23.941], [4.297, -11.557, 23.941], [-2.391, -9.958, 23.941], [-0.969, -12.197, 23.941], [0.452, -14.437, 23.941], [3.086, -14.117, 23.941], [-3.602, -12.517, 23.941], [-2.181, -14.757, 23.941], [2.876, -9.318, 23.941], [1.874, -16.676, 23.941], [-1.179, -7.398, 23.941]]}, "structure_relaxed_by_DFT": {"cell_angstrom": [[-3.635, -7.678, 0.0], [8.11, -3.839, 0.0], [0.0, 0.0, 29.441]], "elements": ["Mo", "Mo", "Mo", "Mo", "N", "N", "N", "N", "N", "N", "N", "N", "Mo", "Mo", "Mo", "Mo", "Mo", "Mo", "Mo", "Mo", "Mo", "Mo", "Mo", "Mo", "Mo", "Mo", "Mo", "Mo", "N", "N", "N", "N", "N", "N", "N", "N", "Mo", "Mo", "Mo", "Mo", "Mo", "Mo", "Mo", "Mo", "Mo", "Mo", "Mo", "Mo", "Mo", "Mo", "Mo", "Mo", "N", "N", "N", "N", "N", "N", "N", "N", "Mo", "Mo", "Mo", "Mo", "Mo", "Mo", "Mo", "Mo", "Mo", "Mo", "Mo", "Mo", "Ru", "Ru", "Ru", "Ru", "Ru", "Ru", "Ru", "Ru", "Ru", "Ru", "Ru", "Ru", "Ru", "Ru", "Ru", "Ru", "Ru", "Ru", "Ru", "Ru", "Ru", "Ru", "Ru", "Ru", "Ru", "Ru", "Ru", "Ru", "Ru", "Ru", "Ru", "Ru", "Ru", "Ru", "Ru", "Ru", "Ru", "Ru", "Ru", "Ru", "Ru", "Ru", "Ru", "Ru", "Ru", "Ru", "Ru", "Ru"], "positions_angstrom": [[0.931, -7.499, 5.693], [2.749, -3.659, 5.693], [5.895, -7.499, 5.693], [7.712, -3.659, 5.693], [1.841, -5.582, 5.5], [3.659, -1.743, 5.5], [6.805, -5.582, 5.5], [4.987, -9.421, 5.5], [-0.752, -6.705, 6.407], [1.065, -2.866, 6.407], [4.211, -6.705, 6.407], [6.029, -2.866, 6.407], [0.201, -4.809, 6.519], [2.019, -0.969, 6.519], [5.165, -4.809, 6.519], [3.347, -8.648, 6.519], [-2.34, -5.95, 7.386], [-0.522, -2.111, 7.386], [2.624, -5.95, 7.386], [4.441, -2.111, 7.386], [0.314, -7.211, 8.244], [2.132, -3.372, 8.244], [5.278, -7.211, 8.244], [7.096, -3.372, 8.244], [-0.308, -4.564, 9.161], [1.509, -0.724, 9.161], [4.655, -4.564, 9.161], [2.838, -8.403, 9.161], [-1.33, -6.432, 9.241], [0.487, -2.593, 9.241], [3.633, -6.432, 9.241], [5.451, -2.593, 9.241], [1.153, -7.596, 10.17], [2.971, -3.756, 10.17], [6.117, -7.596, 10.17], [7.934, -3.756, 10.17], [1.974, -5.634, 10.222], [3.792, -1.795, 10.222], [6.938, -5.634, 10.222], [5.12, -9.474, 10.222], [-0.516, -6.781, 11.131], [1.295, -2.959, 11.167], [4.45, -6.775, 11.124], [6.242, -2.963, 11.176], [-0.948, -4.26, 11.992], [0.858, -0.421, 12.034], [4.001, -4.26, 12.005], [2.188, -8.088, 12.022], [1.357, -5.35, 12.888], [3.201, -1.501, 12.869], [6.315, -5.326, 12.881], [4.482, -9.17, 12.842], [0.502, -7.31, 12.929], [2.311, -3.473, 12.963], [5.443, -7.305, 12.895], [7.251, -3.466, 12.96], [-1.451, -5.594, 15.586], [0.762, -1.629, 15.764], [3.847, -5.487, 15.576], [2.327, -9.056, 15.752], [-1.201, -6.595, 13.841], [0.714, -2.742, 14.01], [3.8, -6.537, 13.861], [5.719, -2.638, 14.093], [1.378, -7.61, 14.79], [3.291, -3.818, 14.742], [-1.756, -3.818, 14.683], [-3.573, -7.747, 14.773], [0.525, -5.175, 15.46], [2.795, -1.401, 15.489], [5.809, -5.269, 15.489], [4.328, -9.077, 15.484], [1.505, -10.292, 17.096], [3.034, -12.417, 17.667], [-2.475, -8.39, 17.56], [-1.063, -10.702, 17.55], [0.307, -12.961, 17.535], [1.838, -15.077, 17.514], [-3.7, -10.713, 17.073], [-2.205, -13.212, 17.618], [-0.852, -15.463, 17.485], [4.218, -10.075, 17.674], [-4.948, -13.53, 17.561], [0.189, -7.975, 17.56], [0.22, -9.675, 19.582], [1.611, -11.872, 19.66], [4.272, -11.581, 19.754], [-2.441, -10.006, 19.641], [-1.006, -12.205, 19.698], [0.418, -14.472, 19.618], [3.087, -14.142, 19.624], [-3.655, -12.514, 19.632], [-2.199, -14.786, 19.69], [2.801, -9.344, 19.662], [1.84, -16.68, 19.662], [-1.2, -7.408, 19.653], [1.595, -10.314, 21.756], [3.016, -12.553, 21.756], [-2.46, -8.394, 21.756], [-1.038, -10.634, 21.756], [0.383, -12.873, 21.756], [1.805, -15.113, 21.756], [-3.672, -10.954, 21.756], [-2.25, -13.193, 21.756], [-0.829, -15.433, 21.756], [4.228, -9.994, 21.756], [-4.883, -13.513, 21.756], [0.173, -8.074, 21.756], [0.243, -9.674, 23.883], [1.665, -11.913, 23.883], [4.298, -11.593, 23.883], [-2.39, -9.994, 23.883], [-0.968, -12.233, 23.883], [0.453, -14.473, 23.883], [3.086, -14.153, 23.883], [-3.602, -12.553, 23.883], [-2.18, -14.793, 23.883], [2.876, -9.354, 23.883], [1.875, -16.712, 23.883], [-1.178, -7.434, 23.883]]}, "notes_on_the_results": {"warnings": ["By PET-MAD's energies of known phases, these two would react, by 0.05 eV an atom. This is their contact before any new phase has grown."]}, "run_times": ["search of a film's placings with PET-MAD (120 atoms): 109 s on 16 vCPUs (AMD EPYC).", "r²SCAN+rVV10 relaxation of a slab, 5 runs (48 to 120 atoms): 73 to 559 s each on 16 vCPUs (AMD EPYC, Intel Xeon)."]}